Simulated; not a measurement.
{"formula": "Sr2YTaO6", "space_group": "P2_1/c", "property": "the electronic and static permittivities, Born charges and optical vibrations at Γ", "method": {"name": "the dielectric response, starting from the crystal as relaxed in revPBE+D3", "program": "our DFT code", "run_in": "revPBE+D3", "as_run": ["Our DFT code calculated the response to a field and the vibrations at Γ by perturbation theory in revPBE+D3, for the relaxed crystal."], "by_quantity": ["birefringence: revPBE+D3, of the electrons alone, at long wavelengths; in size", "refractive index: revPBE+D3, of the electrons alone, at long wavelengths"], "in_general": "Perturbation theory gives the electronic permittivity and, except in most magnets, the Born charges. Where it can't take the ground state's functional, another stands in. Harmonic vibrations give the ions' part. Against measurements, r²SCAN's electronic permittivity was typically 5% off (HSE06's 2%), at worst 31% high or 66% low, and the top frequency 3%. Across 120 crystals, r²SCAN's static permittivity was typically 4% off below 20, and 21% above. Our DFT code gives the electrons' response and force constants. A repeat uses VASP. Our own scripts take slopes where runs give only forces or Berry phases, impose symmetry and sum rules, find the modes, and apply Gonze and Lee's formulas."}, "notes": ["Our DFT code calculated the response to a field and the vibrations at Γ by perturbation theory in revPBE+D3, for the relaxed crystal."], "structure": {"cell": {"a": 5.809, "b": 5.892, "c": 10.078, "beta": 125.01}, "sites": [["Sr", "4e", 0.2579, 0.037, 0.7495], ["Y", "2a", 0, 0, 0], ["Ta", "2d", 0.5, 0, 0.5], ["O", "4e", 0.1818, 0.0246, 0.2649], ["O", "4e", 0.2663, 0.6963, 0.042], ["O", "4e", 0.3525, 0.2239, 0.0459]], "relaxed_in": "revPBE+D3", "starting_structure": "a measured one from the Crystallography Open Database"}, "values": {"electronic_permittivity": 4.33, "static_permittivity": 28.4, "refractive_index": 2.08, "birefringence": 0.012, "lowest_optical_vibration_at_Γ_in_cm⁻¹": 84, "highest_vibration_at_Γ_without_the_longitudinal_shift_in_cm⁻¹": 781, "highest_vibration_at_Γ_with_the_longitudinal_shift_in_cm⁻¹": 781}, "notes_on_the_results": {"notes": ["Electronic permittivity ε∞, with the ions held: 4.33 along b, and from 4.30 to 4.35 in the plane of a and c, with a mean of 4.33. Well below the gap and above the vibrations, the mean gives a refractive index of 2.080, and the birefringence is 0.012.", "Born charges in e, as means over directions: Sr +2.51, Y +4.53, Ta +6.61, O1 −2.70 (principal values −4.38, −1.98 and −1.73), O2 −2.69 (principal values −4.38, −1.91 and −1.78), O3 −2.69 (principal values −4.42, −1.88 and −1.78).", "Static permittivity, with the ions free and the cell held: 28.1 along b, and from 26.2 to 30.8 in the plane of a and c, with a mean of 28.4. Of the 24.0 that the ions add to the mean, 3.56 comes from the vibration at 195 cm⁻¹ (kinetic energy 44% Y, 42% O and 10% Ta) and 3.23 from that at 197 cm⁻¹ (48% Y, 38% O and 10% Ta). The lowest vibration that adds 0.1 or more is at 91 cm⁻¹ (60% Sr and 34% Ta), and adds 0.30. The polar vibrations' mean frequency, weighted by what each adds and taken over inverse squares, is 168 cm⁻¹.", "Optical vibrations at Γ, without the longitudinal shift, run from 84 to 781 cm⁻¹, and number 57. The lowest one's kinetic energy is 44% Ta, 34% Sr and 15% O, and the highest one's 100% O. With the field that a long polar wave brings, the polar vibrations reach 685 cm⁻¹ at most, so the highest frequency is still the 781 of one that isn't polar."]}, "run_times": {"this_calculation": ["Our DFT code, revPBE+D3 DFPT Γ-point phonons, permittivity and Born charges with their ground state (20 atoms, 36 k-points, further k-points of its own for the field's response): 41 s on 16 vCPUs (AMD EPYC)."]}}